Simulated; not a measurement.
{"material": "amorphous Zn₀.₈La₀.₂O₁.₁ on GaN", "family": "amorphous insulators on GaN and silicon carbide", "design": {"channel": "GaN", "host": "Zn", "guest": "La", "share": 0.2, "nitrogen": 0}, "what": "one periodic stack of amorphous Zn₀.₈La₀.₂O₁.₁ and GaN(0001), with two interfaces", "formula": "Ga120La12Zn48H18N120O75", "method": "Quenched from the melt with the learned potential PET-MAD, and partly relaxed in r²SCAN with the channel's inner planes held. The barriers use this stack's line-up, HSE06 edges for the channel, and dielectric-dependent PBE0 edges for the vibrating glass. The channel is two mirrored halves, whose backs are capped with hydrogen and face each other across a gap.", "check_against_measurements": {"summary": "Barriers for holes were compared with 18 photoemission values from three groups, mostly of simple oxides on GaN. A change of insulator within one group's values was 0.63 eV off, against 1.03 eV for predicting no change, but among the metal oxides alone it was hardly better than predicting no change. Barriers for electrons failed the same check (1.6 eV off, no better than no change), and oxynitrides, the interface's own dipole and the other properties are unchecked.", "properties": {"barrier for holes": {"bar": "missed, with an error in a change of 0.63 eV, where 0.5 was allowed and predicting no change gives 1.03", "least_change_taken_as_resolved": "0.65 eV"}}, "failed": {"barrier for electrons": "an error in a change of 1.63 eV, against a bar of 0.50 and 1.60 for predicting no change"}}, "known_limit": "Against 12 measured cases on GaN and SiC, ten of this method's conduction edges were within about 0.8 eV, as often high as low. MgO's was about 3 eV too low, and that of an oxide of Al and Ti 1.5 eV too high. So a change in the barrier for electrons between insulators was no better than predicting none.", "caveats": ["By our own rule, a cell is partly crystallised if its cations' strongest Bragg peak is over half a perfect crystal's. Glassy ones have 0.15 to 0.4 of it, and some lie between.", "The hybrid's gaps of these glasses can miss those of real films by about 2 eV either way. Silica's is 9.9 eV against a measured 8.9 (Afanas'ev and Stesmans, 2000), and MgO's barriers on GaN are 2.3 eV for holes and 0.1 for electrons, against a measured 1.2 and 2.8 (Supardan and colleagues, 2019)."], "against_photoemission": "This very pair wasn't compared. In the check's ZnO on GaN, the barrier for holes is 0.71 eV below one group's measured value. This design may miss by another amount.", "quench_ps": 14.4, "partly_crystallised": false, "strongest_bragg_peak_of_the_cations": 0.29, "barriers_ev": {"electrons": 0.288, "holes": 0.196}, "r2scan_gap_at_one_k_point_ev": 1.75, "largest_force_left_ev_angstrom": 0.058, "structure_from_learned_potential": {"lattice_angstrom": [[9.567, 5.524, 0.0], [-9.567, 5.524, 0.0], [0.0, 0.0, 47.646]], "sites_fractional": [["Ga", 0.9998, 0.4979, 0.5887], ["Ga", 0.1621, 0.8315, 0.5875], ["Ga", 0.9965, 0.993, 0.5894], ["Ga", 0.1632, 0.3297, 0.5888], ["Ga", 0.3349, 0.6654, 0.5887], ["Ga", 0.3294, 0.1621, 0.5899], ["Ga", 0.4983, 0.4969, 0.5899], ["Ga", 0.6658, 0.8326, 0.5875], ["Ga", 0.5022, 0.9981, 0.5879], ["Ga", 0.6636, 0.3296, 0.5882], ["Ga", 0.8294, 0.6601, 0.5888], ["Ga", 0.8323, 0.1619, 0.5893], ["N", 0.166, 0.6647, 0.5756], ["N", 0.3324, 0.9981, 0.5757], ["N", 0.1634, 0.1623, 0.5763], ["N", 0.3312, 0.4966, 0.576], ["N", 0.4986, 0.8308, 0.5746], ["N", 0.4961, 0.3287, 0.5757], ["N", 0.6643, 0.6625, 0.5757], ["N", 0.8345, 0.9989, 0.575], ["N", 0.6677, 0.1647, 0.5752], ["N", 0.8322, 0.4959, 0.5756], ["N", 0.9946, 0.8277, 0.575], ["N", 0.9985, 0.3313, 0.5756], ["Ga", 0.1667, 0.6663, 0.5344], ["Ga", 0.3335, 0.0003, 0.5345], ["Ga", 0.1663, 0.166, 0.5348], ["Ga", 0.3333, 0.4996, 0.5347], ["Ga", 0.4997, 0.833, 0.534], ["Ga", 0.4992, 0.3327, 0.5347], ["Ga", 0.6662, 0.6658, 0.5345], ["Ga", 0.8339, 0.0003, 0.5343], ["Ga", 0.6672, 0.1665, 0.5343], ["Ga", 0.8334, 0.4996, 0.5344], ["Ga", 0.999, 0.8328, 0.5342], ["Ga", 0.9997, 0.333, 0.5345], ["N", 0.0, 0.5, 0.5209], ["N", 0.1667, 0.8333, 0.5209], ["N", 0.0, 0.0, 0.5209], ["N", 0.1667, 0.3333, 0.5209], ["N", 0.3333, 0.6667, 0.5209], ["N", 0.3333, 0.1667, 0.5209], ["N", 0.5, 0.5, 0.5209], ["N", 0.6667, 0.8333, 0.5209], ["N", 0.5, 0.0, 0.5209], ["N", 0.6667, 0.3333, 0.5209], ["N", 0.8333, 0.6667, 0.5209], ["N", 0.8333, 0.1667, 0.5209], ["Ga", 0.0, 0.5, 0.4799], ["Ga", 0.1667, 0.8333, 0.4799], ["Ga", 0.0, 0.0, 0.4799], ["Ga", 0.1667, 0.3333, 0.4799], ["Ga", 0.3333, 0.6667, 0.4799], ["Ga", 0.3333, 0.1667, 0.4799], ["Ga", 0.5, 0.5, 0.4799], ["Ga", 0.6667, 0.8333, 0.4799], ["Ga", 0.5, 0.0, 0.4799], ["Ga", 0.6667, 0.3333, 0.4799], ["Ga", 0.8333, 0.6667, 0.4799], ["Ga", 0.8333, 0.1667, 0.4799], ["N", 0.1667, 0.6667, 0.4664], ["N", 0.3333, 1.0, 0.4664], ["N", 0.1667, 0.1667, 0.4664], ["N", 0.3333, 0.5, 0.4664], ["N", 0.5, 0.8333, 0.4664], ["N", 0.5, 0.3333, 0.4664], ["N", 0.6667, 0.6667, 0.4664], ["N", 0.8333, 1.0, 0.4664], ["N", 0.6667, 0.1667, 0.4664], ["N", 0.8333, 0.5, 0.4664], ["N", 0.0, 0.8333, 0.4664], ["N", 1.0, 0.3333, 0.4664], ["Ga", 0.1667, 0.6667, 0.4254], ["Ga", 0.3333, 1.0, 0.4254], ["Ga", 0.1667, 0.1667, 0.4254], ["Ga", 0.3333, 0.5, 0.4254], ["Ga", 0.5, 0.8333, 0.4254], ["Ga", 0.5, 0.3333, 0.4254], ["Ga", 0.6667, 0.6667, 0.4254], ["Ga", 0.8333, 1.0, 0.4254], ["Ga", 0.6667, 0.1667, 0.4254], ["Ga", 0.8333, 0.5, 0.4254], ["Ga", 0.0, 0.8333, 0.4254], ["Ga", 1.0, 0.3333, 0.4254], ["N", 0.0, 0.5, 0.4119], ["N", 0.1667, 0.8333, 0.4119], ["N", 0.0, 0.0, 0.4119], ["N", 0.1667, 0.3333, 0.4119], ["N", 0.3333, 0.6667, 0.4119], ["N", 0.3333, 0.1667, 0.4119], ["N", 0.5, 0.5, 0.4119], ["N", 0.6667, 0.8333, 0.4119], ["N", 0.5, 0.0, 0.4119], ["N", 0.6667, 0.3333, 0.4119], ["N", 0.8333, 0.6667, 0.4119], ["N", 0.8333, 0.1667, 0.4119], ["Ga", 0.0, 0.5, 0.3708], ["Ga", 0.1667, 0.8333, 0.3708], ["Ga", 0.0, 0.0, 0.3708], ["Ga", 0.1667, 0.3333, 0.3708], ["Ga", 0.3333, 0.6667, 0.3708], ["Ga", 0.3333, 0.1667, 0.3708], ["Ga", 0.5, 0.5, 0.3708], ["Ga", 0.6667, 0.8333, 0.3708], ["Ga", 0.5, 0.0, 0.3708], ["Ga", 0.6667, 0.3333, 0.3708], ["Ga", 0.8333, 0.6667, 0.3708], ["Ga", 0.8333, 0.1667, 0.3708], ["N", 0.1667, 0.6667, 0.3574], ["N", 0.3333, 1.0, 0.3574], ["N", 0.1667, 0.1667, 0.3574], ["N", 0.3333, 0.5, 0.3574], ["N", 0.5, 0.8333, 0.3574], ["N", 0.5, 0.3333, 0.3574], ["N", 0.6667, 0.6667, 0.3574], ["N", 0.8333, 1.0, 0.3574], ["N", 0.6667, 0.1667, 0.3574], ["N", 0.8333, 0.5, 0.3574], ["N", 0.0, 0.8333, 0.3574], ["N", 1.0, 0.3333, 0.3574], ["H", 0.3333, 1.0, 0.336], ["H", 0.1667, 0.1667, 0.336], ["H", 0.3333, 0.5, 0.336], ["H", 0.5, 0.8333, 0.336], ["H", 0.6667, 0.6667, 0.336], ["H", 0.6667, 0.1667, 0.336], ["H", 0.8333, 0.5, 0.336], ["H", 0.0, 0.8333, 0.336], ["H", 1.0, 0.3333, 0.336], ["Ga", 0.9975, 0.5003, 0.0], ["Ga", 0.1681, 0.8345, 0.0011], ["Ga", 0.003, 0.0057, 0.0012], ["Ga", 0.1666, 0.3382, 0.002], ["Ga", 0.3321, 0.6654, 0.0003], ["Ga", 0.335, 0.1695, 0.0016], ["Ga", 0.5023, 0.5001, 0.0004], ["Ga", 0.6703, 0.8335, 0.0003], ["Ga", 0.503, 0.9975, 0.9999], ["Ga", 0.666, 0.333, 0.9997], ["Ga", 0.8351, 0.671, 0.0018], ["Ga", 0.8348, 0.1677, 0.9999], ["N", 0.1652, 0.6657, 0.0133], ["N", 0.3369, 0.0002, 0.0133], ["N", 0.1681, 0.171, 0.0143], ["N", 0.336, 0.5024, 0.0139], ["N", 0.5009, 0.8314, 0.0131], ["N", 0.5025, 0.3344, 0.014], ["N", 0.6673, 0.6676, 0.0141], ["N", 0.8344, 0.002, 0.0136], ["N", 0.667, 0.1659, 0.0129], ["N", 0.8325, 0.5009, 0.0134], ["N", 0.0036, 0.8385, 0.0139], ["N", 0.9975, 0.3351, 0.0138], ["Ga", 0.1665, 0.6662, 0.0546], ["Ga", 0.3342, 0.0001, 0.0546], ["Ga", 0.1669, 0.1672, 0.0551], ["Ga", 0.3342, 0.5006, 0.0548], ["Ga", 0.5002, 0.8331, 0.0544], ["Ga", 0.5008, 0.3338, 0.0548], ["Ga", 0.6664, 0.6667, 0.0549], ["Ga", 0.8334, 0.0003, 0.0547], ["Ga", 0.6667, 0.1667, 0.0543], ["Ga", 0.8331, 0.4997, 0.0545], ["Ga", 0.0007, 0.8342, 0.0549], ["Ga", 0.9993, 0.3335, 0.0548], ["N", 0.0, 0.5, 0.0679], ["N", 0.1667, 0.8333, 0.0679], ["N", 0.0, 0.0, 0.0679], ["N", 0.1667, 0.3333, 0.0679], ["N", 0.3333, 0.6667, 0.0679], ["N", 0.3333, 0.1667, 0.0679], ["N", 0.5, 0.5, 0.0679], ["N", 0.6667, 0.8333, 0.0679], ["N", 0.5, 0.0, 0.0679], ["N", 0.6667, 0.3333, 0.0679], ["N", 0.8333, 0.6667, 0.0679], ["N", 0.8333, 0.1667, 0.0679], ["Ga", 0.0, 0.5, 0.109], ["Ga", 0.1667, 0.8333, 0.109], ["Ga", 0.0, 0.0, 0.109], ["Ga", 0.1667, 0.3333, 0.109], ["Ga", 0.3333, 0.6667, 0.109], ["Ga", 0.3333, 0.1667, 0.109], ["Ga", 0.5, 0.5, 0.109], ["Ga", 0.6667, 0.8333, 0.109], ["Ga", 0.5, 0.0, 0.109], ["Ga", 0.6667, 0.3333, 0.109], ["Ga", 0.8333, 0.6667, 0.109], ["Ga", 0.8333, 0.1667, 0.109], ["N", 0.1667, 0.6667, 0.1225], ["N", 0.3333, 1.0, 0.1225], ["N", 0.1667, 0.1667, 0.1225], ["N", 0.3333, 0.5, 0.1225], ["N", 0.5, 0.8333, 0.1225], ["N", 0.5, 0.3333, 0.1225], ["N", 0.6667, 0.6667, 0.1225], ["N", 0.8333, 1.0, 0.1225], ["N", 0.6667, 0.1667, 0.1225], ["N", 0.8333, 0.5, 0.1225], ["N", 0.0, 0.8333, 0.1225], ["N", 1.0, 0.3333, 0.1225], ["Ga", 0.1667, 0.6667, 0.1635], ["Ga", 0.3333, 1.0, 0.1635], ["Ga", 0.1667, 0.1667, 0.1635], ["Ga", 0.3333, 0.5, 0.1635], ["Ga", 0.5, 0.8333, 0.1635], ["Ga", 0.5, 0.3333, 0.1635], ["Ga", 0.6667, 0.6667, 0.1635], ["Ga", 0.8333, 1.0, 0.1635], ["Ga", 0.6667, 0.1667, 0.1635], ["Ga", 0.8333, 0.5, 0.1635], ["Ga", 0.0, 0.8333, 0.1635], ["Ga", 1.0, 0.3333, 0.1635], ["N", 0.0, 0.5, 0.177], ["N", 0.1667, 0.8333, 0.177], ["N", 0.0, 0.0, 0.177], ["N", 0.1667, 0.3333, 0.177], ["N", 0.3333, 0.6667, 0.177], ["N", 0.3333, 0.1667, 0.177], ["N", 0.5, 0.5, 0.177], ["N", 0.6667, 0.8333, 0.177], ["N", 0.5, 0.0, 0.177], ["N", 0.6667, 0.3333, 0.177], ["N", 0.8333, 0.6667, 0.177], ["N", 0.8333, 0.1667, 0.177], ["Ga", 0.0, 0.5, 0.218], ["Ga", 0.1667, 0.8333, 0.218], ["Ga", 0.0, 0.0, 0.218], ["Ga", 0.1667, 0.3333, 0.218], ["Ga", 0.3333, 0.6667, 0.218], ["Ga", 0.3333, 0.1667, 0.218], ["Ga", 0.5, 0.5, 0.218], ["Ga", 0.6667, 0.8333, 0.218], ["Ga", 0.5, 0.0, 0.218], ["Ga", 0.6667, 0.3333, 0.218], ["Ga", 0.8333, 0.6667, 0.218], ["Ga", 0.8333, 0.1667, 0.218], ["N", 0.1667, 0.6667, 0.2315], ["N", 0.3333, 1.0, 0.2315], ["N", 0.1667, 0.1667, 0.2315], ["N", 0.3333, 0.5, 0.2315], ["N", 0.5, 0.8333, 0.2315], ["N", 0.5, 0.3333, 0.2315], ["N", 0.6667, 0.6667, 0.2315], ["N", 0.8333, 1.0, 0.2315], ["N", 0.6667, 0.1667, 0.2315], ["N", 0.8333, 0.5, 0.2315], ["N", 0.0, 0.8333, 0.2315], ["N", 1.0, 0.3333, 0.2315], ["H", 0.3333, 1.0, 0.2529], ["H", 0.1667, 0.1667, 0.2529], ["H", 0.3333, 0.5, 0.2529], ["H", 0.5, 0.8333, 0.2529], ["H", 0.6667, 0.6667, 0.2529], ["H", 0.6667, 0.1667, 0.2529], ["H", 0.8333, 0.5, 0.2529], ["H", 0.0, 0.8333, 0.2529], ["H", 1.0, 0.3333, 0.2529], ["O", 0.1617, 0.6737, 0.7322], ["O", 0.0604, 0.8554, 0.8517], ["Zn", 0.9909, 0.7225, 0.8897], ["Zn", 0.7022, 0.5268, 0.8683], ["Zn", 0.5928, 0.7055, 0.8248], ["Zn", 0.3219, 0.3283, 0.6439], ["Zn", 0.6361, 0.9097, 0.7363], ["O", 0.8417, 0.167, 0.6282], ["Zn", 0.004, 0.8481, 0.9464], ["O", 0.1989, 0.5367, 0.6838], ["Zn", 0.146, 0.1074, 0.7905], ["Zn", 0.3397, 0.0033, 0.9479], ["Zn", 0.2729, 0.6912, 0.876], ["O", 0.3199, 0.8955, 0.7723], ["O", 0.6608, 0.3218, 0.6272], ["O", 0.8508, 0.1204, 0.8482], ["O", 0.7384, 0.5568, 0.9149], ["O", 0.073, 0.322, 0.7296], ["O", 0.1954, 0.6744, 0.837], ["Zn", 0.2566, 0.4252, 0.7063], ["La", 0.5074, 0.3414, 0.9238], ["O", 0.1704, 0.8357, 0.9613], ["Zn", 0.7028, 0.4516, 0.7482], ["O", 0.9687, 0.6639, 0.7945], ["Zn", 0.182, 0.3838, 0.7661], ["O", 0.7672, 0.8653, 0.8103], ["O", 0.6816, 0.8378, 0.9612], ["Zn", 0.6754, 0.2661, 0.8245], ["O", 0.5017, 0.4192, 0.8779], ["O", 0.492, 0.4816, 0.6283], ["Zn", 0.6679, 0.6629, 0.94], ["O", 0.5076, 0.9864, 0.9597], ["Zn", 0.8286, 0.3209, 0.6423], ["Zn", 0.5059, 0.812, 0.9434], ["O", 0.3054, 0.535, 0.8675], ["O", 0.0096, 0.02, 0.9616], ["O", 0.2791, 0.323, 0.9181], ["O", 0.4906, 0.7352, 0.7496], ["O", 0.6573, 0.4284, 0.8281], ["O", 0.3678, 0.8774, 0.6768], ["O", 0.0223, 0.0863, 0.6801], ["O", 0.3359, 0.6737, 0.6279], ["O", 0.3488, 0.4163, 0.7445], ["O", 0.0084, 0.9642, 0.7688], ["Zn", 0.6697, 0.1633, 0.9429], ["Zn", 0.3164, 0.7192, 0.7591], ["O", 0.9886, 0.9758, 0.6285], ["Zn", 0.1911, 0.3441, 0.8835], ["La", 0.6386, 0.4757, 0.6622], ["O", 0.8443, 0.6859, 0.9632], ["O", 0.6743, 0.3305, 0.9607], ["La", 0.3661, 0.9222, 0.8262], ["Zn", 0.0282, 0.6847, 0.8334], ["Zn", 0.9958, 0.6603, 0.6446], ["Zn", 0.1787, 0.5037, 0.6437], ["Zn", 0.9989, 0.5038, 0.7857], ["O", 0.7827, 0.8416, 0.7341], ["La", 0.9642, 0.0754, 0.7262], ["Zn", 0.522, 0.0789, 0.8843], ["O", 0.3216, 0.1557, 0.6298], ["Zn", 0.958, 0.2306, 0.8182], ["O", 0.8632, 0.427, 0.7533], ["La", 0.2296, 0.0354, 0.8801], ["O", 0.3537, 0.355, 0.6835], ["Zn", 0.4494, 0.0962, 0.7749], ["O", 0.3282, 0.165, 0.9634], ["O", 0.4894, 0.8081, 0.8186], ["Zn", 0.3171, 0.8354, 0.6377], ["Zn", 0.6384, 0.1557, 0.6933], ["Zn", 0.8327, 0.1618, 0.887], ["Zn", 0.0015, 0.3385, 0.9427], ["O", 0.0258, 0.8869, 0.9079], ["O", 0.8391, 0.1692, 0.9602], ["La", 0.3956, 0.3243, 0.8325], ["O", 0.0021, 0.4974, 0.6289], ["O", 0.6751, 0.0108, 0.7008], ["Zn", 0.8137, 0.8115, 0.6418], ["Zn", 0.4941, 0.5974, 0.8817], ["O", 0.5801, 0.2393, 0.7505], ["La", 0.8756, 0.9269, 0.86], ["O", 0.8651, 0.331, 0.8062], ["O", 0.8975, 0.558, 0.8654], ["O", 0.5894, 0.0982, 0.8026], ["O", 0.1616, 0.3511, 0.9634], ["O", 0.6931, 0.1984, 0.9033], ["Zn", 0.9788, 0.4695, 0.8854], ["Zn", 0.8284, 0.5134, 0.9448], ["Zn", 0.1766, 0.1898, 0.9473], ["O", 0.1554, 0.3253, 0.6288], ["Zn", 0.9845, 0.1428, 0.645], ["Zn", 0.3443, 0.5009, 0.9423], ["O", 0.6735, 0.8446, 0.6254], ["Zn", 0.6608, 0.9625, 0.7991], ["O", 0.5, 0.9937, 0.627], ["O", 0.991, 0.5015, 0.9599], ["O", 0.3253, 0.1376, 0.7975], ["O", 0.1178, 0.6497, 0.9043], ["O", 0.6751, 0.697, 0.861], ["O", 0.193, 0.5514, 0.7828], ["Zn", 0.2205, 0.7265, 0.694], ["La", 0.9799, 0.4597, 0.7108], ["Zn", 0.4935, 0.5743, 0.7667], ["O", 0.6437, 0.4877, 0.713], ["O", 0.4023, 0.1026, 0.9142], ["O", 0.4553, 0.1467, 0.8519], ["O", 0.151, 0.8311, 0.6266], ["O", 0.3237, 0.6639, 0.9608], ["O", 0.8264, 0.6484, 0.6284], ["La", 0.4041, 0.2529, 0.7213], ["O", 0.1803, 0.1941, 0.8604], ["La", 0.1552, 0.9834, 0.6678], ["O", 0.4961, 0.195, 0.6818], ["Zn", 0.4921, 0.1516, 0.6422], ["Zn", 0.7728, 0.5605, 0.8019], ["La", 0.1142, 0.8425, 0.7502], ["Zn", 0.1638, 0.6673, 0.9432], ["Zn", 0.8086, 0.8197, 0.7742], ["O", 0.1843, 0.0305, 0.719], ["Zn", 0.3056, 0.6012, 0.8187], ["O", 0.1192, 0.2598, 0.7988], ["O", 0.7951, 0.3379, 0.6812], ["Zn", 0.7024, 0.6796, 0.7133], ["O", 0.5071, 0.5001, 0.962], ["O", 0.8269, 0.9973, 0.9028], ["Zn", 0.7514, 0.2284, 0.7688], ["O", 0.3769, 0.891, 0.8758], ["O", 0.0399, 0.7226, 0.6829], ["O", 0.7594, 0.0594, 0.763], ["La", 0.5572, 0.8373, 0.6641], ["O", 0.5019, 0.6642, 0.9198], ["O", 0.4403, 0.5359, 0.8078], ["O", 0.6889, 0.6, 0.7704], ["O", 0.0119, 0.3346, 0.9014], ["Zn", 0.8389, 0.001, 0.9417], ["O", 0.6903, 0.7187, 0.6745]]}, "structure_after_r2scan": {"lattice_angstrom": [[9.567, 5.524, 0.0], [-9.567, 5.524, 0.0], [0.0, 0.0, 47.646]], "sites_fractional": [["Ga", 0.9986, 0.498, 0.589], ["Ga", 0.1644, 0.832, 0.5884], ["Ga", 0.9969, 0.9936, 0.5888], ["Ga", 0.1625, 0.3295, 0.5884], ["Ga", 0.3327, 0.6635, 0.5883], ["Ga", 0.3291, 0.1624, 0.5898], ["Ga", 0.498, 0.4965, 0.5896], ["Ga", 0.665, 0.832, 0.5874], ["Ga", 0.5008, 0.998, 0.5883], ["Ga", 0.6627, 0.3299, 0.5885], ["Ga", 0.8303, 0.6609, 0.5891], ["Ga", 0.8299, 0.1617, 0.59], ["N", 0.1642, 0.6643, 0.5754], ["N", 0.3324, 0.9985, 0.5756], ["N", 0.1635, 0.1628, 0.5759], ["N", 0.3308, 0.4955, 0.5755], ["N", 0.4976, 0.8308, 0.5747], ["N", 0.4959, 0.3285, 0.5754], ["N", 0.6648, 0.6625, 0.5756], ["N", 0.8342, 0.0001, 0.575], ["N", 0.6667, 0.1647, 0.5754], ["N", 0.8313, 0.496, 0.5756], ["N", 0.9964, 0.8279, 0.5752], ["N", 0.9965, 0.3306, 0.5759], ["Ga", 0.1663, 0.6664, 0.5346], ["Ga", 0.3334, 0.0002, 0.5346], ["Ga", 0.1665, 0.1662, 0.5347], ["Ga", 0.3333, 0.4995, 0.5346], ["Ga", 0.4996, 0.8332, 0.5342], ["Ga", 0.4993, 0.3326, 0.5347], ["Ga", 0.6664, 0.6658, 0.5347], ["Ga", 0.834, 0.0008, 0.5344], ["Ga", 0.6671, 0.1665, 0.5346], ["Ga", 0.8332, 0.4997, 0.5346], ["Ga", 0.9994, 0.8326, 0.5344], ["Ga", 0.9992, 0.3329, 0.5348], ["N", 0.0, 0.5, 0.5209], ["N", 0.1667, 0.8333, 0.5209], ["N", 0.0, 0.0, 0.5209], ["N", 0.1667, 0.3333, 0.5209], ["N", 0.3333, 0.6667, 0.5209], ["N", 0.3333, 0.1667, 0.5209], ["N", 0.5, 0.5, 0.5209], ["N", 0.6667, 0.8333, 0.5209], ["N", 0.5, 0.0, 0.5209], ["N", 0.6667, 0.3333, 0.5209], ["N", 0.8333, 0.6667, 0.5209], ["N", 0.8333, 0.1667, 0.5209], ["Ga", 0.0, 0.5, 0.4799], ["Ga", 0.1667, 0.8333, 0.4799], ["Ga", 0.0, 0.0, 0.4799], ["Ga", 0.1667, 0.3333, 0.4799], ["Ga", 0.3333, 0.6667, 0.4799], ["Ga", 0.3333, 0.1667, 0.4799], ["Ga", 0.5, 0.5, 0.4799], ["Ga", 0.6667, 0.8333, 0.4799], ["Ga", 0.5, 0.0, 0.4799], ["Ga", 0.6667, 0.3333, 0.4799], ["Ga", 0.8333, 0.6667, 0.4799], ["Ga", 0.8333, 0.1667, 0.4799], ["N", 0.1667, 0.6667, 0.4664], ["N", 0.3333, 1.0, 0.4664], ["N", 0.1667, 0.1667, 0.4664], ["N", 0.3333, 0.5, 0.4664], ["N", 0.5, 0.8333, 0.4664], ["N", 0.5, 0.3333, 0.4664], ["N", 0.6667, 0.6667, 0.4664], ["N", 0.8333, 1.0, 0.4664], ["N", 0.6667, 0.1667, 0.4664], ["N", 0.8333, 0.5, 0.4664], ["N", 0.0, 0.8333, 0.4664], ["N", 1.0, 0.3333, 0.4664], ["Ga", 0.1667, 0.6667, 0.4254], ["Ga", 0.3333, 1.0, 0.4254], ["Ga", 0.1667, 0.1667, 0.4254], ["Ga", 0.3333, 0.5, 0.4254], ["Ga", 0.5, 0.8333, 0.4254], ["Ga", 0.5, 0.3333, 0.4254], ["Ga", 0.6667, 0.6667, 0.4254], ["Ga", 0.8333, 1.0, 0.4254], ["Ga", 0.6667, 0.1667, 0.4254], ["Ga", 0.8333, 0.5, 0.4254], ["Ga", 0.0, 0.8333, 0.4254], ["Ga", 1.0, 0.3333, 0.4254], ["N", 0.0, 0.5, 0.4119], ["N", 0.1667, 0.8333, 0.4119], ["N", 0.0, 0.0, 0.4119], ["N", 0.1667, 0.3333, 0.4119], ["N", 0.3333, 0.6667, 0.4119], ["N", 0.3333, 0.1667, 0.4119], ["N", 0.5, 0.5, 0.4119], ["N", 0.6667, 0.8333, 0.4119], ["N", 0.5, 0.0, 0.4119], ["N", 0.6667, 0.3333, 0.4119], ["N", 0.8333, 0.6667, 0.4119], ["N", 0.8333, 0.1667, 0.4119], ["Ga", 0.0, 0.5, 0.3708], ["Ga", 0.1667, 0.8333, 0.3708], ["Ga", 0.0, 0.0, 0.3708], ["Ga", 0.1667, 0.3333, 0.3708], ["Ga", 0.3333, 0.6667, 0.3708], ["Ga", 0.3333, 0.1667, 0.3708], ["Ga", 0.5, 0.5, 0.3708], ["Ga", 0.6667, 0.8333, 0.3708], ["Ga", 0.5, 0.0, 0.3708], ["Ga", 0.6667, 0.3333, 0.3708], ["Ga", 0.8333, 0.6667, 0.3708], ["Ga", 0.8333, 0.1667, 0.3708], ["N", 0.1667, 0.6667, 0.3574], ["N", 0.3333, 1.0, 0.3574], ["N", 0.1667, 0.1667, 0.3574], ["N", 0.3333, 0.5, 0.3574], ["N", 0.5, 0.8333, 0.3574], ["N", 0.5, 0.3333, 0.3574], ["N", 0.6667, 0.6667, 0.3574], ["N", 0.8333, 1.0, 0.3574], ["N", 0.6667, 0.1667, 0.3574], ["N", 0.8333, 0.5, 0.3574], ["N", 0.0, 0.8333, 0.3574], ["N", 1.0, 0.3333, 0.3574], ["H", 0.3333, 1.0, 0.336], ["H", 0.1667, 0.1667, 0.336], ["H", 0.3333, 0.5, 0.336], ["H", 0.5, 0.8333, 0.336], ["H", 0.6667, 0.6667, 0.336], ["H", 0.6667, 0.1667, 0.336], ["H", 0.8333, 0.5, 0.336], ["H", 0.0, 0.8333, 0.336], ["H", 1.0, 0.3333, 0.336], ["Ga", 0.999, 0.5016, 0.9998], ["Ga", 0.1699, 0.8369, 0.0003], ["Ga", 0.0049, 0.0083, 0.0005], ["Ga", 0.1675, 0.3404, 0.0015], ["Ga", 0.3333, 0.6672, 0.9997], ["Ga", 0.3363, 0.1716, 0.0012], ["Ga", 0.5041, 0.502, 0.9998], ["Ga", 0.6721, 0.8358, 0.0001], ["Ga", 0.5044, 0.9994, 0.9994], ["Ga", 0.6665, 0.334, 0.9994], ["Ga", 0.837, 0.6741, 0.0018], ["Ga", 0.8366, 0.17, 0.9993], ["N", 0.1668, 0.6681, 0.013], ["N", 0.3384, 0.0022, 0.0131], ["N", 0.1695, 0.1733, 0.0141], ["N", 0.3376, 0.5044, 0.0136], ["N", 0.5022, 0.8331, 0.0129], ["N", 0.5036, 0.3363, 0.0139], ["N", 0.6686, 0.6696, 0.0141], ["N", 0.8365, 0.0044, 0.0134], ["N", 0.6685, 0.1674, 0.0127], ["N", 0.8336, 0.5027, 0.0132], ["N", 0.0062, 0.8414, 0.0138], ["N", 0.9985, 0.3366, 0.0139], ["Ga", 0.1666, 0.6666, 0.0543], ["Ga", 0.3344, 0.0003, 0.0543], ["Ga", 0.1669, 0.1675, 0.0548], ["Ga", 0.3344, 0.5009, 0.0544], ["Ga", 0.5003, 0.8333, 0.0542], ["Ga", 0.5009, 0.3341, 0.0546], ["Ga", 0.6664, 0.6669, 0.0547], ["Ga", 0.8337, 0.0008, 0.0544], ["Ga", 0.6669, 0.1668, 0.054], ["Ga", 0.8332, 0.4999, 0.0543], ["Ga", 0.0011, 0.8348, 0.0547], ["Ga", 0.9993, 0.3335, 0.0546], ["N", 0.0, 0.5, 0.0679], ["N", 0.1667, 0.8333, 0.0679], ["N", 0.0, 0.0, 0.0679], ["N", 0.1667, 0.3333, 0.0679], ["N", 0.3333, 0.6667, 0.0679], ["N", 0.3333, 0.1667, 0.0679], ["N", 0.5, 0.5, 0.0679], ["N", 0.6667, 0.8333, 0.0679], ["N", 0.5, 0.0, 0.0679], ["N", 0.6667, 0.3333, 0.0679], ["N", 0.8333, 0.6667, 0.0679], ["N", 0.8333, 0.1667, 0.0679], ["Ga", 0.0, 0.5, 0.109], ["Ga", 0.1667, 0.8333, 0.109], ["Ga", 0.0, 0.0, 0.109], ["Ga", 0.1667, 0.3333, 0.109], ["Ga", 0.3333, 0.6667, 0.109], ["Ga", 0.3333, 0.1667, 0.109], ["Ga", 0.5, 0.5, 0.109], ["Ga", 0.6667, 0.8333, 0.109], ["Ga", 0.5, 0.0, 0.109], ["Ga", 0.6667, 0.3333, 0.109], ["Ga", 0.8333, 0.6667, 0.109], ["Ga", 0.8333, 0.1667, 0.109], ["N", 0.1667, 0.6667, 0.1225], ["N", 0.3333, 1.0, 0.1225], ["N", 0.1667, 0.1667, 0.1225], ["N", 0.3333, 0.5, 0.1225], ["N", 0.5, 0.8333, 0.1225], ["N", 0.5, 0.3333, 0.1225], ["N", 0.6667, 0.6667, 0.1225], ["N", 0.8333, 1.0, 0.1225], ["N", 0.6667, 0.1667, 0.1225], ["N", 0.8333, 0.5, 0.1225], ["N", 0.0, 0.8333, 0.1225], ["N", 1.0, 0.3333, 0.1225], ["Ga", 0.1667, 0.6667, 0.1635], ["Ga", 0.3333, 1.0, 0.1635], ["Ga", 0.1667, 0.1667, 0.1635], ["Ga", 0.3333, 0.5, 0.1635], ["Ga", 0.5, 0.8333, 0.1635], ["Ga", 0.5, 0.3333, 0.1635], ["Ga", 0.6667, 0.6667, 0.1635], ["Ga", 0.8333, 1.0, 0.1635], ["Ga", 0.6667, 0.1667, 0.1635], ["Ga", 0.8333, 0.5, 0.1635], ["Ga", 0.0, 0.8333, 0.1635], ["Ga", 1.0, 0.3333, 0.1635], ["N", 0.0, 0.5, 0.177], ["N", 0.1667, 0.8333, 0.177], ["N", 0.0, 0.0, 0.177], ["N", 0.1667, 0.3333, 0.177], ["N", 0.3333, 0.6667, 0.177], ["N", 0.3333, 0.1667, 0.177], ["N", 0.5, 0.5, 0.177], ["N", 0.6667, 0.8333, 0.177], ["N", 0.5, 0.0, 0.177], ["N", 0.6667, 0.3333, 0.177], ["N", 0.8333, 0.6667, 0.177], ["N", 0.8333, 0.1667, 0.177], ["Ga", 0.0, 0.5, 0.218], ["Ga", 0.1667, 0.8333, 0.218], ["Ga", 0.0, 0.0, 0.218], ["Ga", 0.1667, 0.3333, 0.218], ["Ga", 0.3333, 0.6667, 0.218], ["Ga", 0.3333, 0.1667, 0.218], ["Ga", 0.5, 0.5, 0.218], ["Ga", 0.6667, 0.8333, 0.218], ["Ga", 0.5, 0.0, 0.218], ["Ga", 0.6667, 0.3333, 0.218], ["Ga", 0.8333, 0.6667, 0.218], ["Ga", 0.8333, 0.1667, 0.218], ["N", 0.1667, 0.6667, 0.2315], ["N", 0.3333, 1.0, 0.2315], ["N", 0.1667, 0.1667, 0.2315], ["N", 0.3333, 0.5, 0.2315], ["N", 0.5, 0.8333, 0.2315], ["N", 0.5, 0.3333, 0.2315], ["N", 0.6667, 0.6667, 0.2315], ["N", 0.8333, 1.0, 0.2315], ["N", 0.6667, 0.1667, 0.2315], ["N", 0.8333, 0.5, 0.2315], ["N", 0.0, 0.8333, 0.2315], ["N", 1.0, 0.3333, 0.2315], ["H", 0.3333, 1.0, 0.2529], ["H", 0.1667, 0.1667, 0.2529], ["H", 0.3333, 0.5, 0.2529], ["H", 0.5, 0.8333, 0.2529], ["H", 0.6667, 0.6667, 0.2529], ["H", 0.6667, 0.1667, 0.2529], ["H", 0.8333, 0.5, 0.2529], ["H", 0.0, 0.8333, 0.2529], ["H", 1.0, 0.3333, 0.2529], ["O", 0.1582, 0.6737, 0.7321], ["O", 0.0725, 0.8929, 0.8441], ["Zn", 0.9383, 0.6858, 0.8968], ["Zn", 0.6955, 0.525, 0.8617], ["Zn", 0.5847, 0.7093, 0.8247], ["Zn", 0.32, 0.3295, 0.6434], ["Zn", 0.6339, 0.9269, 0.7379], ["O", 0.8313, 0.1644, 0.6295], ["Zn", 0.0096, 0.8551, 0.9456], ["O", 0.1774, 0.5277, 0.6837], ["Zn", 0.141, 0.1018, 0.7909], ["Zn", 0.3449, 0.01, 0.9471], ["Zn", 0.265, 0.6999, 0.8757], ["O", 0.3088, 0.901, 0.772], ["O", 0.659, 0.3228, 0.6273], ["O", 0.8512, 0.1203, 0.8475], ["O", 0.7506, 0.564, 0.9155], ["O", 0.0692, 0.3242, 0.731], ["O", 0.1871, 0.6819, 0.8371], ["Zn", 0.252, 0.4367, 0.7071], ["La", 0.5113, 0.3482, 0.9215], ["O", 0.1743, 0.8407, 0.9606], ["Zn", 0.694, 0.4502, 0.7465], ["O", 0.9665, 0.6712, 0.7941], ["Zn", 0.1807, 0.3883, 0.7672], ["O", 0.7586, 0.8636, 0.8096], ["O", 0.6853, 0.8429, 0.9612], ["Zn", 0.6627, 0.2618, 0.8257], ["O", 0.5056, 0.4262, 0.8768], ["O", 0.4915, 0.4776, 0.6277], ["Zn", 0.6731, 0.6697, 0.9403], ["O", 0.5096, 0.9895, 0.9592], ["Zn", 0.8244, 0.3238, 0.6444], ["Zn", 0.5096, 0.8163, 0.9432], ["O", 0.305, 0.5473, 0.8682], ["O", 0.0146, 0.025, 0.961], ["O", 0.2849, 0.3342, 0.9181], ["O", 0.4919, 0.7591, 0.7543], ["O", 0.6483, 0.4321, 0.8239], ["O", 0.3931, 0.8583, 0.6781], ["O", 0.9929, 0.07, 0.6794], ["O", 0.3257, 0.6629, 0.6266], ["O", 0.348, 0.4375, 0.7438], ["O", 0.0041, 0.9639, 0.7683], ["Zn", 0.6735, 0.1666, 0.9423], ["Zn", 0.3073, 0.7227, 0.7605], ["O", 0.991, 0.9798, 0.6277], ["Zn", 0.1951, 0.3522, 0.8832], ["La", 0.6414, 0.4845, 0.6621], ["O", 0.8489, 0.6921, 0.9633], ["O", 0.674, 0.3312, 0.9605], ["La", 0.3635, 0.9318, 0.8239], ["Zn", 0.026, 0.7062, 0.8336], ["Zn", 0.0039, 0.6654, 0.6452], ["Zn", 0.1744, 0.5005, 0.644], ["Zn", 0.9923, 0.5083, 0.7887], ["O", 0.7702, 0.848, 0.7336], ["La", 0.9569, 0.0797, 0.7264], ["Zn", 0.5209, 0.083, 0.8835], ["O", 0.3198, 0.157, 0.6292], ["Zn", 0.9594, 0.2356, 0.8179], ["O", 0.8512, 0.4264, 0.7555], ["La", 0.2161, 0.0233, 0.8805], ["O", 0.3313, 0.3515, 0.6831], ["Zn", 0.4496, 0.1021, 0.7711], ["O", 0.3296, 0.1679, 0.963], ["O", 0.4852, 0.8171, 0.82], ["Zn", 0.3262, 0.8279, 0.6399], ["Zn", 0.6312, 0.1892, 0.7028], ["Zn", 0.835, 0.1646, 0.886], ["Zn", 0.0041, 0.3426, 0.9411], ["O", 0.0125, 0.8754, 0.9061], ["O", 0.8423, 0.1733, 0.9597], ["La", 0.389, 0.3275, 0.8303], ["O", 0.9969, 0.4961, 0.629], ["O", 0.6942, 0.0543, 0.7059], ["Zn", 0.8174, 0.8147, 0.6421], ["Zn", 0.495, 0.6032, 0.8811], ["O", 0.5733, 0.232, 0.743], ["La", 0.8729, 0.9271, 0.8577], ["O", 0.8614, 0.3348, 0.8092], ["O", 0.8933, 0.5655, 0.8636], ["O", 0.5882, 0.1067, 0.7982], ["O", 0.1619, 0.3551, 0.9631], ["O", 0.6929, 0.1968, 0.9028], ["Zn", 0.982, 0.4767, 0.8822], ["Zn", 0.8287, 0.514, 0.947], ["Zn", 0.183, 0.1991, 0.9471], ["O", 0.1506, 0.3222, 0.6282], ["Zn", 0.984, 0.1455, 0.6442], ["Zn", 0.3491, 0.5079, 0.9418], ["O", 0.6773, 0.8459, 0.6249], ["Zn", 0.6545, 0.9633, 0.7984], ["O", 0.4998, 0.9978, 0.6273], ["O", 0.993, 0.5029, 0.9601], ["O", 0.3326, 0.156, 0.7939], ["O", 0.1053, 0.6491, 0.9046], ["O", 0.6743, 0.6987, 0.8599], ["O", 0.1847, 0.5527, 0.7839], ["Zn", 0.2269, 0.7266, 0.6943], ["La", 0.9743, 0.4576, 0.7131], ["Zn", 0.4925, 0.5892, 0.7668], ["O", 0.632, 0.4923, 0.7123], ["O", 0.403, 0.1102, 0.9131], ["O", 0.4814, 0.1589, 0.8492], ["O", 0.163, 0.8333, 0.6274], ["O", 0.3258, 0.6676, 0.9603], ["O", 0.8326, 0.653, 0.6286], ["La", 0.3896, 0.2618, 0.7205], ["O", 0.1918, 0.2031, 0.8615], ["La", 0.1505, 0.9899, 0.6675], ["O", 0.4814, 0.1952, 0.6819], ["Zn", 0.4908, 0.1551, 0.6431], ["Zn", 0.7704, 0.5684, 0.7992], ["La", 0.1058, 0.8431, 0.7485], ["Zn", 0.1642, 0.6688, 0.9426], ["Zn", 0.803, 0.8259, 0.7733], ["O", 0.1772, 0.0372, 0.7178], ["Zn", 0.2981, 0.6064, 0.8198], ["O", 0.1227, 0.2613, 0.7996], ["O", 0.7882, 0.3595, 0.6821], ["Zn", 0.6923, 0.6851, 0.7132], ["O", 0.5118, 0.5046, 0.9614], ["O", 0.8312, 0.0021, 0.9023], ["Zn", 0.758, 0.2328, 0.7712], ["O", 0.3618, 0.8998, 0.8754], ["O", 0.0562, 0.7438, 0.6826], ["O", 0.7724, 0.0684, 0.765], ["La", 0.6142, 0.9101, 0.6648], ["O", 0.5095, 0.6715, 0.9194], ["O", 0.432, 0.5415, 0.8079], ["O", 0.6829, 0.6046, 0.768], ["O", 0.0131, 0.3416, 0.8999], ["Zn", 0.8425, 0.0052, 0.941], ["O", 0.6937, 0.7308, 0.6743]]}, "definitions": "The barrier for holes is the channel's valence edge less the insulator's, and that for electrons is the insulator's conduction edge less the channel's. By our own rule, the glass's valence edge passes over one filled level for every 20 anions, which in oxides usually puts it 0.2 to 0.7 eV under the highest, and with nitrogen can put it further. Its conduction edge passes over up to as many empty levels that are spread over fewer than ten atoms.", "run_times": ["r²SCAN and HSE06 on the channel's crystal (4 atoms): 11 s on 16 vCPUs (Intel Xeon).", "melt, quench and vibrations of the glass with PET-MAD, 6 runs (126 atoms): 1,980 to 3,028 s each on 4 vCPUs (AMD EPYC).", "r²SCAN relaxation of the glass in the DFT code, 6 runs (126 atoms): 146 to 790 s each on 16 vCPUs (AMD EPYC).", "levels of the glass in the DFT code, once with HSE06 and twice with dielectric-dependent PBE0, 6 runs (126 atoms): 514 to 876 s each on 16 vCPUs (AMD EPYC).", "melt and quench of the insulator on the channel with PET-MAD, 10 runs (303 atoms): 1,223 to 1,751 s each on 16 vCPUs (AMD EPYC).", "r²SCAN relaxation of the stack in the DFT code, 10 runs (393 atoms): 594 to 1,675 s each on 16 vCPUs (Intel Xeon)."]}